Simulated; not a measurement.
{"formula": "SrCl6F2", "space_group": "P-1", "property": "relaxed structure and formation energy", "method": {"name": "r²SCAN+rVV10", "program": "dft", "known_error": "On layered crystals in our tests, it missed measured formation enthalpies by 0.08 eV per atom and volumes by 1.9% on average. Its competing phases and elements may have used any of our builds. Put on one zero, their energies agreed within 0.13 meV per atom in nine of ten, but about one magnetic run in fifty ended in another state."}, "notes": ["DFT took every step of the relaxation. No distortion of lower symmetry was looked for, except any that an order of spins or orbitals brings, so the crystal may be unstable against one.", "The hull is built from a list of measured and predicted phases of these elements, in the same method. Most of those were relaxed by a learned potential and then loosely by DFT, which in a few left the potential's cell as it was.", "A label such as Cl1 counts that element's sites, in the structure's order.", "The formation energy is relative to fcc Sr (ferromagnetic in r²SCAN+rVV10, unlike the real metal; the moments lower that metal by about 8 meV per Sr atom), Cl₂ molecules and F₂ molecules.", "The gap of a halide in r²SCAN+rVV10 is typically 25 to 35% too narrow, by our tests."], "caution": "Some of these results are doubtful; see the notes after them.", "values": {"formation_energy_eV_per_atom": -1.46, "energy_above_hull_meV_per_atom": 106, "cohesive_energy_eV_per_atom": 2.75, "band_gap_eV": 1.93, "gap_is_direct": false, "least_direct_gap_eV": 2.0, "density_g_per_cm3": 2.58, "volume_Å3_per_atom": 24.19, "magnetic_order": "none", "dimensions_of_bonding": 2, "is_polar": false, "nearest_neighbours_Å": {"Cl–Cl": 2.01, "Sr–F": 2.41}, "neighbours": {"Sr": "6 F (2 at 2.41, 2 at 2.53 and 2 at 2.56 Å)", "Cl1": "1 Cl at 2.03 Å", "Cl2": "1 Cl at 2.01 Å", "Cl3": "1 Cl at 2.03 Å", "F": "3 Sr (1 at 2.41, 1 at 2.53 and 1 at 2.56 Å)"}, "lowest_mixture_of_other_formulas": [{"formula": "Cl2", "space_group": "Cmce", "share_of_atoms": 0.667, "formation_energy_eV_per_atom": -0.207, "structure_is_from": "the Materials Project"}, {"formula": "SrF2", "space_group": "Fm-3m", "share_of_atoms": 0.333, "formation_energy_eV_per_atom": -4.284, "structure_is_from": "the Materials Project"}], "energy_above_that_mixture_meV_per_atom": 106, "lower_form_from_a_second_start": {"space_group": "P-1", "cell": {"a": 3.895, "b": 3.907, "c": 16.047, "alpha": 82.66, "beta": 84.49, "gamma": 62.31}, "sites": [["Sr", "1a", 0, 0, 0], ["Cl", "2i", -0.1661, 1.0312, 0.7004], ["Cl", "2i", 0.3627, 0.601, 0.5548], ["Cl", "2i", 0.0676, 0.7205, 0.8091], ["F", "2i", 0.3487, 0.3583, 0.9462]]}}, "structure": {"cell": {"a": 4.021, "b": 4.334, "c": 15.324, "alpha": 77.28, "beta": 74.34, "gamma": 58.28}, "sites": [["Sr", "1a", 0, 0, 0], ["Cl", "2i", -0.14, 0.8467, 0.6979], ["Cl", "2i", 0.4691, 0.2106, 0.5251], ["Cl", "2i", 0.0832, 0.6244, 0.8142], ["F", "2i", 0.3678, 0.3544, 0.951]], "relaxed_in": "r²SCAN+rVV10", "before_relaxation": {"source": "a calculated one from the Alexandria database", "space_group": "P-1", "cell": {"a": 4.106, "b": 4.217, "c": 16.182, "alpha": 86.99, "beta": 87.42, "gamma": 63.43}, "sites": [["Sr", "1a", 0, 0, 0], ["Cl", "2i", 0.1377, 0.931, 0.7072], ["Cl", "2i", 0.2165, 0.2803, 0.5214], ["Cl", "2i", 0.2353, 0.6515, 0.8165], ["F", "2i", 0.3428, 0.3358, 0.9537]]}}, "notes_on_the_results": {"notes": ["The crystal's relaxation moved far from the starting structure.", "Through its 6 F, Sr shares edges with 6 Sr. That count leaves out Cl.", "The strongest bonds, judged by their lengths, form layers and separate Cl₂ groups, and the shortest contact between those is Cl–F at 2.42 Å.", "Started from a learned potential's guess instead, DFT relaxes the crystal into another form, with space group P-1 and 23.81 Å³ per atom, which is 43 meV per atom lower.", "Neighbours in that form: Sr has 6 F (2 at 2.40, 2 at 2.44 and 2 at 2.46 Å) and 2 Cl at 3.33 Å [2 more Cl at 3.96 Å]. Cl1 has 1 Cl at 2.02 Å. Cl2 has 1 Cl at 2.02 Å. Cl3 has 1 Cl at 2.02 Å and 1 Sr at 3.33 Å. F has 3 Sr (1 at 2.40, 1 at 2.44 and 1 at 2.46 Å). The shortest Sr–Sr distance is 3.89 Å.", "In that form the strongest bonds, judged by their lengths, form layers and separate Cl₂ groups, and the shortest contact between those is Cl–Cl at 3.06 Å.", "The other values and the later notes are of the crystal, and not of that form.", "Another structure of this formula, one from Alexandria in space group P-1 too but with its atoms arranged differently, lies 43 meV per atom below the crystal. That structure has a formation energy of −1.502 eV per atom and 23.8 Å³ per atom, and is listed with 9 atoms in its primitive cell. On its own mesh of k-points, that structure's gap is 2.8 eV in r²SCAN+rVV10.", "No moments survive from a start with parallel spins.", "The band gap is indirect, from the zone-boundary point k = (0, 0.5, 0.5) to the zone-boundary point k = (0.5, 0.5, 0.5). The least direct gap lies at the zone-boundary point k = (0.5, 0.5, 0.5). Here k is in the reciprocal axes of the conventional cell."]}, "run_times": {"relaxation_and_ground_state": ["The learned potential PET-MAD, first guess at the structure, which DFT may not use (9 atoms): 21 s on 4 vCPUs (AMD EPYC).", "r²SCAN+rVV10 single point (9 atoms, 48 k-points, spin-polarised): 24 s on 4 vCPUs (Intel Xeon).", "r²SCAN+rVV10 single point (9 atoms, 48 k-points, spin-polarised): 6 s on 16 vCPUs (Intel Xeon).", "r²SCAN+rVV10 relaxation, 6 runs (9 atoms): from 7 s (48 k-points, 9 steps) to 12 s (180 k-points, 2 steps) on 16 vCPUs, summing to 60 s.", "r²SCAN+rVV10 single point with band energies, 2 runs (9 atoms, 48 k-points): 6 s (bands at 46 k-points) and 14 s (bands at 163 k-points) on 16 vCPUs (Intel Xeon).", "Together these used 26 vCPU-minutes."]}}